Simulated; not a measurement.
{"formula": "Ge4Se3S", "space_group": "P-1", "property": "a dopant's or impurity's charge states, levels and formation energy", "of": {"defect": "Re on Ge's site", "site": ["Ge", "2i", 0.2418, 0.616, 0.6208]}, "series": ["Guests on Ge's site in Ge4Se3S (P-1)", "Re on Ge's site in different crystals"], "results": {"r²SCAN+rVV10": {"method": {"name": "r²SCAN+rVV10 supercell at one k-point, searched from several starting structures in PBEsol, corrected for its size, and set against HSE06's band edges, with the energies of the states that are stable or nearly so from a larger supercell of 144 atoms at four k-points", "program": "VASP 6.6.1 for the supercells and the alignment of the band edges, and our DFT code for the host's permittivities, gap in HSE06 and competing phases, with our own scripts for the search, the relaxations and the size correction", "known_error": "As it's run here, against 33 measured levels of 4d and 5d metals on a site (21 in Si or Ge), this method was 0.18 eV off on average, or 14% of the gap (35% at worst), and mostly too high, where guessing mid-gap is 26% off. Any that it didn't find in the gap (5) count as at its edge. That passed our mark. The tests of the method as it's run here weren't blind: the calculation, and our rules for which values count, were refined after results on those cases had been seen, though nothing was fitted to them. Formation energies were checked only for 8 interstitial 3d metals in Si, and were 0.43 eV (16%) from measured ones on average, and mostly too low.", "formation_energies": "They are VASP's, all raised by 0.06 eV, which is our DFT code's difference from it on single points at a charge of −1, each with its own elements. That is because VASP's PAW files here are lighter."}, "values": {"host_band_gap_in_HSE06_eV": 1.46, "stable_charges": [1, 0, -1], "transition_levels": [{"charges": "+1/0", "above_valence_band_eV": 0.21, "below_conduction_band_eV": 1.24}, {"charges": "0/-1", "above_valence_band_eV": 0.53, "below_conduction_band_eV": 0.93}], "formation_energy_with_fermi_level_at_valence_band_top_eV": {"+2": 1.81, "+1": 1.75, "0": 1.96, "-1": 2.49}, "formation_energy_with_fermi_level_in_mid_gap_eV": 1.77, "growth_for_these_energies": {"chemical_potentials_from_elements_at_0_K_eV": {"Re": 0.0, "Ge": 0.0}}, "unpaired_electrons": {"+1": 2, "0": 1, "-1": 0}, "capture_of_a_carrier": {"check_of_the_relaxation_energy": {"method": "r²SCAN+rVV10 in VASP, on its own structures, corrected for each cell's size", "in_the_first_supercell_at_one_k_point_eV": 0.2, "in_144_atoms_with_four_k_points_eV": 0.15}, "charge_before": 0, "captures": "electron", "zero_phonon_line_eV": 0.93, "relaxation_energy_eV": 0.2, "mean_phonon_energy_meV": 20, "huang_rhys_factor": 10.2, "classical_barrier_to_nonradiative_capture_eV": 0.63, "emission_peak_if_radiative_eV": 0.72, "emission_width_at_300_K_eV": 0.25}}, "bader_charges": {"method": "Bader's partition of r²SCAN+rVV10's density in our DFT code, on VASP's structures and spins, in units of e. They are usually much smaller than formal charges.", "by_the_cell's_charge": {"+1": {"guest": 0.77, "atom_that_it_replaces": 0.74, "nearest_neighbours": [{"element": "Ge", "count": 2, "mean_charge": 0.71, "in_the_perfect_crystal": 0.74}, {"element": "Se", "count": 3, "mean_charge": -0.62, "in_the_perfect_crystal": -0.68}, {"element": "S", "count": 1, "mean_charge": -0.79, "in_the_perfect_crystal": -0.86}]}, "0": {"guest": 0.62, "atom_that_it_replaces": 0.74, "nearest_neighbours": [{"element": "Ge", "count": 2, "mean_charge": 0.69, "in_the_perfect_crystal": 0.74}, {"element": "Se", "count": 3, "mean_charge": -0.63, "in_the_perfect_crystal": -0.68}, {"element": "S", "count": 1, "mean_charge": -0.81, "in_the_perfect_crystal": -0.86}]}, "−1": {"guest": 0.46, "atom_that_it_replaces": 0.74, "nearest_neighbours": [{"element": "Ge", "count": 2, "mean_charge": 0.64, "in_the_perfect_crystal": 0.74}, {"element": "Se", "count": 3, "mean_charge": -0.64, "in_the_perfect_crystal": -0.68}, {"element": "S", "count": 1, "mean_charge": -0.84, "in_the_perfect_crystal": -0.86}]}}}, "second_code": {"method": "Our DFT code repeated the stable states in r²SCAN+rVV10 as single points on VASP's structures and spins, with its own PAW files and its own energies of the elements. It then searched each for a lower electronic state, with the spin free and the atoms held. The structures, the band edges, any change in a larger supercell and any hydrogen-like estimate are taken from the first calculation, so those aren't checked.", "levels_above_valence_band": {"(+1/0)": {"VASP_eV": 0.21, "dft_eV": 0.23, "difference_as_percent_of_the_gap": 1.0}, "(0/−1)": {"VASP_eV": 0.53, "dft_eV": 0.56, "difference_as_percent_of_the_gap": 1.7}}, "formation_energy_from_the_elements_in_mid_gap": {"VASP_eV": 1.71, "dft_eV": 1.77, "difference_as_percent": 3.3}, "search_by_charge": {"+1": "It found no state more than 0.05 eV lower.", "0": "It found no state more than 0.05 eV lower.", "−1": "It found no state more than 0.05 eV lower."}}, "g0w0": {"method": "Our DFT code ran G₀W₀ from r²SCAN, without spin–orbit coupling, on the host's own cell, with a k-mesh of 3×3×2, and on the defect's closed shells, with the supercell's 64 sites and one k-point. A closed shell's quasiparticle gives the level with the atoms held, and our own code corrects that for the cell's size, taking its charge as a point. VASP's energy of the relaxation that follows is added where an electron leaves, and subtracted where one arrives. A level that takes several electrons at once is the mean of its steps. These levels weren't converged in the cell's size or checked against measurements, and a d or f level can depend strongly on the functional from which G₀W₀ starts.", "host's_gap_eV": 1.6, "levels": {"(0/−1)": {"r²SCAN+rVV10's_level_as_percent_of_HSE06's_gap": 36, "G₀W₀'s_level_above_its_valence_band_eV": 0.61, "as_percent_of_its_gap": 38, "steps": [{"from_charge": -1, "to_charge": 0, "G₀W₀'s_level_with_the_atoms_held_eV": 0.44, "r²SCAN+rVV10's_relaxation_energy_eV": 0.19, "change_in_a_larger_supercell_eV": -0.02}]}}}}, "HSE06": {"method": {"name": "HSE06 supercell at one k-point, with the atoms relaxed from where r²SCAN+rVV10 left them after a search in PBEsol, and corrected for its size, with r²SCAN+rVV10's changes of energy in a larger supercell of 144 atoms at four k-points", "program": "Our DFT code, after the semilocal runs in VASP 6.6.1, with our own scripts for the search, the relaxations and the size correction", "known_error": "As it's run here, against 33 measured levels of 4d and 5d metals on a site (21 in Si or Ge), this method was 0.12 eV off on average, or 10% of the gap (32% at worst), and mostly too high, where guessing mid-gap is 26% off. Any that it didn't find in the gap (6) count as at its edge. That passed our mark. The tests of the method as it's run here weren't blind: the calculation, and our rules for which values count, were refined after results on those cases had been seen, though nothing was fitted to them."}, "values": {"host_band_gap_eV": 1.46, "stable_charges": [1, 0, -1], "transition_levels": [{"charges": "+1/0", "above_valence_band_eV": 0.26, "below_conduction_band_eV": 1.2}, {"charges": "0/-1", "above_valence_band_eV": 0.65, "below_conduction_band_eV": 0.82}], "capture_of_a_carrier": {"check_of_the_relaxation_energy": {"method": "r²SCAN+rVV10 in VASP, on its own structures, corrected for each cell's size", "in_the_first_supercell_at_one_k_point_eV": 0.2, "in_144_atoms_with_four_k_points_eV": 0.15}, "charge_before": 0, "captures": "electron", "zero_phonon_line_eV": 0.82, "relaxation_energy_eV": 0.22, "mean_phonon_energy_meV": 23, "huang_rhys_factor": 9.5, "classical_barrier_to_nonradiative_capture_eV": 0.42, "emission_peak_if_radiative_eV": 0.6, "emission_width_at_300_K_eV": 0.26}}}, "DD-RSH-CAM": {"method": {"name": "DD-RSH-CAM supercell at one k-point, with the atoms relaxed from where r²SCAN+rVV10 left them after a search in PBEsol, and corrected for its size, with r²SCAN+rVV10's changes of energy in a larger supercell of 144 atoms at four k-points", "program": "Our DFT code, after the semilocal runs in VASP 6.6.1, with our own scripts for the search, the relaxations and the size correction", "known_error": "As it's run here, against 31 measured levels of 4d and 5d metals on a site (21 in Si or Ge), this method was 0.17 eV off on average, or 13% of the gap (32% at worst), and mostly too high, where guessing mid-gap is 25% off. Any that it didn't find in the gap (6) count as at its edge. That passed our mark. It gave no value for 2 more. The tests of the method as it's run here weren't blind: the calculation, and our rules for which values count, were refined after results on those cases had been seen, though nothing was fitted to them."}, "values": {"host_band_gap_eV": 1.41, "stable_charges": [1, 0, -1], "transition_levels": [{"charges": "+1/0", "above_valence_band_eV": 0.29, "below_conduction_band_eV": 1.12}, {"charges": "0/-1", "above_valence_band_eV": 0.65, "below_conduction_band_eV": 0.77}], "capture_of_a_carrier": {"check_of_the_relaxation_energy": {"method": "r²SCAN+rVV10 in VASP, on its own structures, corrected for each cell's size", "in_the_first_supercell_at_one_k_point_eV": 0.2, "in_144_atoms_with_four_k_points_eV": 0.15}, "charge_before": 0, "captures": "electron", "zero_phonon_line_eV": 0.77, "relaxation_energy_eV": 0.21, "mean_phonon_energy_meV": 22, "huang_rhys_factor": 9.3, "classical_barrier_to_nonradiative_capture_eV": 0.38, "emission_peak_if_radiative_eV": 0.56, "emission_width_at_300_K_eV": 0.25}}}}, "agreement": "The functionals r²SCAN+rVV10, HSE06 and DD-RSH-CAM agree that this defect can turn positive (a donor level) or negative (an acceptor level), and that it is stable at a charge of +1, 0 and −1. A level counts here however deep it is, and needn't dope the crystal. Of the levels that can be compared, (0/−1) differs most: r²SCAN+rVV10, HSE06 and DD-RSH-CAM put it 36%, 45% and 46% of the way up their gaps, and differ by 10% of the gap. These results aren't independent: the hybrids start from r²SCAN+rVV10's structures and spins, or from each other's, and try no other charge, and r²SCAN+rVV10 takes HSE06's band edges.", "formation_energy_from_the_elements_in_mid_gap": {"about": "The guest comes from its element at 0 K, and any atom that it replaces returns to its own, so no compound limits their chemical potentials. The Fermi level is in the middle of HSE06's gap, and each method has its own lowest charge there. The elements have r²SCAN's structures and magnetic orders in each method, but for weak moments and moves worth under 0.05 eV, and any change that r²SCAN found in a larger supercell is added in each. Unless it's noted otherwise, the r²SCAN and rev-vdW-DF2 values are VASP's, shifted by our DFT code's difference from it on single points in r²SCAN. The HSE06 value comes from the same code and supercells as its levels, with no dispersion forces. The rev-vdW-DF2 value comes from single points in VASP on r²SCAN's structures and spins, at each charge within 0.5 eV of the lowest in r²SCAN. HSE06's and rev-vdW-DF2's formation energies haven't been checked against measurements. HSE06's value rests on elemental Re, and a hybrid is poorly suited to a metal with partly filled d bands.", "r²SCAN+rVV10": {"program": "VASP, shifted towards our DFT code", "charge": -1, "energy_eV": 1.77}, "HSE06": {"program": "our DFT code", "charge": -1, "energy_eV": 1.61, "by_charge_with_fermi_level_at_valence_band_top_eV": {"+1": 1.43, "0": 1.7, "−1": 2.35}}, "rev-vdW-DF2": {"program": "VASP, shifted towards our DFT code", "charge": -1, "energy_eV": 2.19}, "agreement": {"on_the_sign": "they agree", "spread_eV": 0.58, "spread_as_percent_of_the_mean_size": 31}}, "explaining_quantities": {"about": "These are for the first supercell, and the charges that came out stable, except those whose energy is only an estimate. Each functional relaxes from the last one's structure, and stops once it's predicted to gain under 8 meV more (16 in r²SCAN, after its first step), so distances may be a few hundredths of an Å off its own minimum, or still the last one's. One k-point can split bonds that should be equal, by as much as 6% for a soft centre in a narrow gap, and so a splitting of that size doesn't show a real distortion. A guest's move off its site may be false too. Orbitals are Kohn–Sham ones at the supercell's one k-point, which misses the band edges, and count from that functional's own valence-band top with no correction for the cell's charge, so they aren't transition levels. The nearest atoms needn't all be bonded.", "host_band_edges_on_r²SCAN+rVV10's_structure_with_the_mean_potentials_aligned": {"r²SCAN+rVV10": {"valence_band_top_eV": 0.0, "conduction_band_bottom_eV": 1.1}, "HSE06": {"valence_band_top_eV": -0.16, "conduction_band_bottom_eV": 1.3}}, "host_static_permittivity_in_r²SCAN_principal_values": [17.0, 17.6, 21.9], "r²SCAN+rVV10": {"moments_and_shares": "within VASP's atomic spheres", "nearest_atoms_of_the_replaced_atom_Å": {"S": [2.44], "Se": [2.57, 2.59]}, "by_charge": {"+1": {"nearest_atoms_Å": {"S": [2.39], "Se": [2.52, 2.55, 2.59], "Ge": [2.66, 2.74]}, "guest_off_its_site_Å": 0.88, "largest_move_of_a_host_atom_Å": 0.89, "the_cell's_moment_μB": 2, "moment_on_the_guest_μB": 1.37, "highest_filled_orbital": {"eV": -0.12, "percent_on_the_guest": 37}, "lowest_empty_orbital": {"eV": 0.34, "percent_on_the_guest": 51}}, "0": {"nearest_atoms_Å": {"S": [2.41], "Ge": [2.5, 2.66], "Se": [2.5, 2.58, 2.63]}, "guest_off_its_site_Å": 0.94, "largest_move_of_a_host_atom_Å": 0.92, "the_cell's_moment_μB": 1, "moment_on_the_guest_μB": 0.8, "highest_filled_orbital": {"eV": 0.01, "percent_on_the_guest": 37}, "lowest_empty_orbital": {"eV": 0.57, "percent_on_the_guest": 64}}, "-1": {"nearest_atoms_Å": {"S": [2.47], "Ge": [2.48, 2.48], "Se": [2.49, 2.57, 2.61]}, "guest_off_its_site_Å": 0.92, "largest_move_of_a_host_atom_Å": 0.93, "the_cell's_moment_μB": 0, "highest_filled_orbital": {"eV": 0.1, "percent_on_the_guest": 59}, "lowest_empty_orbital": {"eV": 1.24, "percent_on_the_guest": 14}}}}, "HSE06": {"moments_and_shares": "Hirshfeld's and Voronoi's, in our DFT code", "nearest_atoms_of_the_replaced_atom_Å": {"S": [2.43], "Se": [2.57, 2.57]}, "by_charge": {"+1": {"nearest_atoms_Å": {"S": [2.38], "Se": [2.53, 2.54, 2.57], "Ge": [2.69, 2.75]}, "guest_off_its_site_Å": 0.86, "largest_move_of_a_host_atom_Å": 0.88, "the_cell's_moment_μB": 2, "moment_on_the_guest_μB": 1.47, "highest_filled_orbital": {"eV": -0.15, "percent_on_the_guest": 16}, "lowest_empty_orbital": {"eV": 0.84, "percent_on_the_guest": 40}}, "0": {"nearest_atoms_Å": {"S": [2.4], "Se": [2.5, 2.55, 2.61], "Ge": [2.52, 2.66]}, "guest_off_its_site_Å": 0.94, "largest_move_of_a_host_atom_Å": 0.94, "the_cell's_moment_μB": 1, "moment_on_the_guest_μB": 0.81, "highest_filled_orbital": {"eV": 0.0, "percent_on_the_guest": 23}, "lowest_empty_orbital": {"eV": 1.16, "percent_on_the_guest": 44}}, "-1": {"nearest_atoms_Å": {"S": [2.45], "Ge": [2.48, 2.49], "Se": [2.49, 2.54, 2.58]}, "guest_off_its_site_Å": 0.92, "largest_move_of_a_host_atom_Å": 0.95, "the_cell's_moment_μB": 0, "highest_filled_orbital": {"eV": 0.08, "percent_on_the_guest": 28}, "lowest_empty_orbital": {"eV": 1.67, "percent_on_the_guest": 5}}}}, "DD-RSH-CAM": {"moments_and_shares": "Hirshfeld's and Voronoi's, in our DFT code", "nearest_atoms_of_the_replaced_atom_Å": {"S": [2.43], "Se": [2.58, 2.58]}, "by_charge": {"+1": {"nearest_atoms_Å": {"S": [2.37], "Se": [2.53, 2.53, 2.58], "Ge": [2.71, 2.77]}, "guest_off_its_site_Å": 0.85, "largest_move_of_a_host_atom_Å": 0.87, "the_cell's_moment_μB": 2, "moment_on_the_guest_μB": 1.52, "highest_filled_orbital": {"eV": -0.15, "percent_on_the_guest": 3}, "lowest_empty_orbital": {"eV": 0.88, "percent_on_the_guest": 38}}, "0": {"nearest_atoms_Å": {"S": [2.39], "Se": [2.5, 2.55, 2.61], "Ge": [2.54, 2.68]}, "guest_off_its_site_Å": 0.93, "largest_move_of_a_host_atom_Å": 0.93, "the_cell's_moment_μB": 1, "moment_on_the_guest_μB": 0.86, "highest_filled_orbital": {"eV": 0.01, "percent_on_the_guest": 22}, "lowest_empty_orbital": {"eV": 1.16, "percent_on_the_guest": 42}}, "-1": {"nearest_atoms_Å": {"S": [2.45], "Se": [2.48, 2.55, 2.59], "Ge": [2.5, 2.5]}, "guest_off_its_site_Å": 0.92, "largest_move_of_a_host_atom_Å": 0.95, "the_cell's_moment_μB": 0, "highest_filled_orbital": {"eV": 0.06, "percent_on_the_guest": 23}, "lowest_empty_orbital": {"eV": 1.63, "percent_on_the_guest": 4}}}}}, "structure": {"host": {"relaxed_in": "r²SCAN+rVV10", "relaxed_by": "our DFT code", "cell": {"a": 5.879, "b": 5.879, "c": 11.485, "alpha": 101.76, "beta": 102.22, "gamma": 100.71}, "sites": [["Ge", "2i", 0.1277, 0.246, 0.1248], ["Ge", "2i", 0.2418, 0.616, 0.6208], ["Ge", "2i", 0.2437, 0.8702, 0.3798], ["Ge", "2i", 0.3627, 0.2547, 0.8678], ["Se", "2i", 0.2075, 0.697, 0.1512], ["Se", "2i", 0.2975, 0.8064, 0.8498], ["Se", "2i", 0.3033, 0.2989, 0.3545], ["S", "2i", 0.1889, 0.2112, 0.6502]], "starting_structure": "an ordered model of a disordered alloy, made by putting other elements into a structure from the Materials Project or the Crystallography Open Database and relaxing it with the learned potential PET-OMat"}, "defect_in_r²SCAN+rVV10": {"supercell_vectors_Å": [[-11.759, 0.017, -0.021], [3.539, -2.952, -10.849], [-3.71, -11.548, 0.007]], "the_16_nearest_atoms_from_the_guest_by_charge_Å": {"+1": [["S", -0.15, -2.22, 0.88], ["Se", 1.23, -0.94, -1.99], ["Se", 2.32, 0.61, 0.87], ["Se", -0.62, 0.66, 2.43], ["Ge", -2.11, -0.23, -1.6], ["Ge", -0.12, 2.22, -1.6], ["Ge", -2.54, -2.65, 0.69], ["S", -2.42, 2.07, -2.13], ["Se", -3.74, 0.73, 1.04], ["Ge", 2.25, 3.17, 0.74], ["S", -1.4, 3.69, 1.07], ["Ge", 0.23, -2.45, 3.3], ["Ge", 3.78, -0.38, -1.69], ["Ge", 1.23, -3.56, -1.76], ["Ge", 3.31, -2.57, 0.83], ["Ge", 2.55, 0.33, 3.44]], "0": [["S", -0.12, -2.22, 0.92], ["Ge", -2.03, -0.2, -1.44], ["Se", 1.28, -0.93, -1.94], ["Se", 2.31, 0.6, 0.97], ["Se", -0.66, 0.64, 2.47], ["Ge", -0.13, 2.16, -1.55], ["Ge", -2.5, -2.63, 0.73], ["S", -2.44, 2.09, -2.06], ["Ge", 2.25, 3.14, 0.81], ["Se", -3.79, 0.76, 1.12], ["Ge", 1.24, -3.53, -1.69], ["S", -1.4, 3.69, 1.14], ["Ge", 0.23, -2.43, 3.35], ["Ge", 3.82, -0.41, -1.61], ["Ge", 3.3, -2.56, 0.91], ["Ge", 2.52, 0.35, 3.54]], "-1": [["S", -0.11, -2.29, 0.91], ["Ge", -2.01, -0.25, -1.43], ["Ge", -0.15, 2.03, -1.43], ["Se", 1.26, -1.03, -1.88], ["Se", 2.32, 0.55, 0.96], ["Se", -0.67, 0.59, 2.46], ["Ge", -2.47, -2.66, 0.73], ["S", -2.45, 2.03, -2.07], ["Ge", 2.24, 3.08, 0.78], ["Se", -3.79, 0.7, 1.13], ["S", -1.42, 3.66, 1.16], ["Ge", 1.23, -3.6, -1.63], ["Ge", 0.19, -2.48, 3.36], ["Ge", 3.81, -0.5, -1.64], ["Ge", 3.29, -2.61, 0.91], ["Ge", 2.5, 0.31, 3.52]]}}}, "notes": {"on all the methods": ["Charges from +3 to −1 were calculated, in a supercell of 64 atoms whose images lie 11.8 Å apart. There, at one mean-value k-point, away from Γ, VASP relaxed 147 defect structures with PBEsol, and then, with r²SCAN+rVV10, the best at each charge that the defect held. A relaxation stops, often at its first step in the second functional, once it is predicted to gain under 4 meV more in the first or 8 meV in the second (16 after its first step), and that gain is counted. One that runs out of steps may have up to 50 meV left. The size correction (after Kumagai and Oba) uses a static permittivity of 17 to 22 by axis. Of the structures in PBEsol, 48 began from random distortions on the reported site, at charges of +2, +1, 0 and −1. Where PBEsol left other forms near the best there, the lowest few were relaxed in r²SCAN+rVV10 too. That stage found no clearly lower state that is counted. Each of three sites of Ge had its own search through the charges. The numbers here are for the site Ge2, on which the defect costs least in r²SCAN+rVV10, to within 0.05 eV, at a charge of 0. Of the four sites that Ge has, only three were calculated.", "The levels on the other sites are only for information, and are from r²SCAN+rVV10's energies in the first supercell, counted from HSE06's valence-band top. On Ge3 it costs 0.21 eV more in mid-gap, and has (+1/0) at 0.25 eV; (0/−1) at 0.51 eV; (−1/−2) at 1.16 eV; (−2/−3) at 1.35 eV. On Ge1 it costs 0.40 eV more in mid-gap, and has (+1/0) at 0.25 eV; (0/−1) at 0.55 eV.", "Only the nearest neighbours are listed, so longer bonds may be left out.", "An element's sites are numbered in the order in which the structure lists them.", "Every value leaves out spin–orbit coupling, which in r²SCAN+rVV10 hardly changes the host's gap. It is strong in the 5d shell of Re, so any level or spin that involves that shell is less sure.", "The host was relaxed with its symmetry kept. On a coarser k-mesh that both codes took, VASP's gap with the supercell's PAW files differs from our DFT code's in HSE06 by −0.006 eV (−0.4%), and in DD-RSH-CAM by +0.026 eV (+1.8%).", "DD-RSH-CAM's share of exact exchange comes from the electronic permittivity in r²SCAN, and wasn't made self-consistent. Fitted to the screening in the random-phase approximation on r²SCAN's bands, its inverse range is 1.24 Å⁻¹.", "The search can still miss a lower structure. In 91 settled defects of a random sample, twelve further random starting structures at each charge that they held lowered the least energy at some Fermi level by over 0.1 eV in 11, in r²SCAN's first supercell. The median of those falls was 0.4 eV (17% of the gap), and the largest 1.9 eV. Counting unstable charges too, 27 of 424 states fell by over 0.1 eV. This record's values include no such further random structures.", "To scale any error here, 0.1 eV is 6.9% of this crystal's gap in HSE06. The tests and other runs of ours that the methods' notes cite mostly used earlier builds of the programs."], "on r²SCAN+rVV10": ["Aligned by the mean electrostatic potential, HSE06's valence-band top lies 0.16 eV below r²SCAN+rVV10's, and its conduction-band bottom 0.19 eV above r²SCAN+rVV10's, whose gap is 1.10 eV with the supercell's settings. Unless it is said below, a deep level stays put while those edges move, so its depth changes by that edge's shift.", "With r²SCAN+rVV10, VASP also relaxed the states that are stable or nearly so in a larger supercell, of 144 atoms whose images lie 15.6 Å apart, and corrected them likewise. That changed their energies by −0.06 eV at +2, −0.09 eV at +1, −0.12 eV at 0, −0.09 eV at 0 with the hole trapped and −0.14 eV at −1. In that cell they and the perfect crystal were last relaxed with four k-points in place of one, which by itself changed their energies by up to 0.07 eV, except that a state with a trapped or a widely spread carrier kept one, and takes that change from a state without it. The results include those changes, while the structures and the relaxation that follows a capture are the first cell's. Any other charge takes the change of the nearest one that was repeated without a trapped carrier. Counting from the valence-band top, the first cell alone gave (+1/0) at 0.25 eV; (0/−1) at 0.55 eV. A still larger cell might move the formation energy by up to as much again, either way.", "At a charge of +1, with two unpaired electrons and 79% of the atoms' spin on one Re, it has 1 S at 2.39 Å, 3 Se at 2.52 to 2.59 Å and 2 Ge at 2.66 to 2.74 Å, where Ge had 1 S at 2.44 Å and 2 Se at 2.57 Å, and lies 0.9 Å off the site, and one Se atom has moved 0.9 Å towards the defect's site. At a charge of 0, with one unpaired electron and 81% of the atoms' spin on one Re, it has 1 S at 2.41 Å, 2 Ge at 2.50 to 2.66 Å and 3 Se at 2.50 to 2.63 Å, where Ge had 1 S at 2.44 Å and 2 Se at 2.57 Å, and lies 0.9 Å off the site, and one Se atom has moved 0.9 Å towards the defect's site. At a charge of −1, it has 1 S at 2.47 Å, 2 Ge at 2.48 Å and 3 Se at 2.49 to 2.61 Å, where Ge had 1 S at 2.44 Å and 2 Se at 2.57 Å, and lies 0.9 Å off the site, and one Se atom has moved 0.9 Å towards the defect's site.", "At a charge of 0 the defect can capture an electron from the conduction-band bottom, which frees 0.93 eV. The atoms then move, by 2.8 amu^½ Å in mass-weighted distance, and give 0.20 eV to phonons, so the emission peaks at 0.72 eV. Of that relaxation, 0.06 eV is the correction for the cell's size, mostly for the ions' polarisation beyond it. The motion and its forces are only those within the cell. By the forces that set off that motion, the phonons' mean energy is 20 meV, and so the Huang–Rhys factor is 10. That makes the band 0.15 eV wide at half its height in the cold, and 0.25 eV at 300 K. The two states' parabolas cross 0.63 eV up, which is the classical barrier to capture without light. Any error in HSE06's gap passes into these energies. Stiff modes rule the phonons' mean energy, so the Huang–Rhys factor is a lower bound. This isn't the light of a transition within Re's own d or f shells, which wasn't calculated. In our tests of an earlier version of this method in GaN, emission peaks were 0.15 to 0.9 eV too low, or 4 to 26% of its gap.", "Where Re has a partly filled d or f shell, its levels are less sure, since r²SCAN misplaces such a shell.", "The formation energies count from the elements at 0 K, and not from a real growth, since a compound that limits that is held out so that predictions can be checked on it. So they don't tell how readily the defect forms, and may be below zero."], "on HSE06": ["Our DFT code then relaxed the perfect cell and five of the defect's structures in HSE06, on the same lattice but without dispersion forces. The perfect cell's atoms moved by up to 0.02 Å, which gained 0.02 eV, and the defect's structures were given the same moves beforehand. The valence-band top and the gap of 1.47 eV are HSE06's by our DFT code for the crystal's own cell, whose atoms were relaxed likewise, but on a k-mesh and with its symmetry kept. That widened the gap by 0.01 eV.", "At each structure's end our DFT code searched for a lower electronic state, with the net spin free. The atoms were held in that search, so it can miss a state that is lower only once they have moved. For the states that count it found none more than 0.03 eV lower.", "With r²SCAN+rVV10, VASP also relaxed the states that are stable or nearly so in a larger supercell, of 144 atoms whose images lie 15.6 Å apart, and corrected them likewise. That changed their energies by −0.06 eV at +2, −0.09 eV at +1, −0.12 eV at 0 and −0.14 eV at −1. In that cell they and the perfect crystal were last relaxed with four k-points in place of one, which by itself changed their energies by up to 0.07 eV, except that a state with a trapped or a widely spread carrier kept one, and takes that change from a state without it. HSE06 wasn't run in that cell, and its energies at those charges are given the same changes. Any other charge takes the change of the nearest one that was repeated without a trapped carrier. Where its own hole is spread and not trapped, that state takes the change of the one without it.", "As the Fermi level rises through the gap, the defect's charge goes from +1 to 0, then −1. (+1/0) lies 0.26 eV above the valence-band top and 1.20 eV below the conduction-band bottom. (0/−1) lies 0.65 eV above the valence-band top and 0.82 eV below the conduction-band bottom.", "Counting from the valence-band top, the study from r²SCAN+rVV10's energies, in HSE06's gap of 1.46 eV on r²SCAN's structure, has (+1/0) at 0.21 eV; (0/−1) at 0.53 eV.", "At a charge of +1, with two unpaired electrons and 72% of the atoms' spin on one Re, it has 1 S at 2.38 Å, 3 Se at 2.53 to 2.57 Å and 2 Ge at 2.69 to 2.75 Å, where Ge had 1 S at 2.44 Å and 2 Se at 2.56 Å, and lies 0.9 Å off the site, and one Se atom has moved 0.9 Å towards the defect's site. At a charge of 0, with one unpaired electron and 75% of the atoms' spin on one Re, it has 1 S at 2.40 Å, 3 Se at 2.50 to 2.61 Å and 2 Ge at 2.52 to 2.66 Å, where Ge had 1 S at 2.44 Å and 2 Se at 2.56 Å, and lies 0.9 Å off the site, and one Se atom has moved 0.9 Å towards the defect's site. At a charge of −1, it has 1 S at 2.45 Å, 2 Ge at 2.49 Å and 3 Se at 2.49 to 2.58 Å, where Ge had 1 S at 2.44 Å and 2 Se at 2.56 Å, and lies 0.9 Å off the site, and one Se atom has moved 0.9 Å towards the defect's site.", "The defect's own relaxation in HSE06 gained 0.02 eV at +2, 0.03 eV at +1, 0.03 eV at 0 and 0.03 eV at −1.", "At a charge of 0 the defect can capture an electron from the conduction-band bottom, which frees 0.82 eV. The atoms then move, by 2.7 amu^½ Å in mass-weighted distance, and give 0.22 eV to phonons, so the emission peaks at 0.60 eV. Of that relaxation, 0.05 eV is the correction for the cell's size, mostly for the ions' polarisation beyond it. The motion and its forces are only those within the cell. By the forces that set off that motion, the phonons' mean energy is 23 meV, and so the Huang–Rhys factor is 9.5. That makes the band 0.16 eV wide at half its height in the cold, and 0.26 eV at 300 K. The two states' parabolas cross 0.42 eV up, which is the classical barrier to capture without light. Any error in HSE06's gap passes into these energies. Stiff modes rule the phonons' mean energy, so the Huang–Rhys factor is a lower bound. This isn't the light of a transition within Re's own d or f shells, which wasn't calculated. This hybrid's light, as it's calculated here, wasn't checked against measurement.", "Where Re has a partly filled d or f shell, its levels are less sure, since its starting structures and spins come from semilocal functionals, and a hybrid too can misplace such a shell."], "on DD-RSH-CAM": ["Our DFT code then relaxed the perfect cell and five of the defect's structures in DD-RSH-CAM, on the same lattice but without dispersion forces. The perfect cell's atoms moved by up to 0.02 Å, which gained 0.01 eV, and the defect's structures were given the same moves beforehand. The valence-band top and the gap of 1.41 eV are DD-RSH-CAM's by our DFT code for the crystal's own cell, whose atoms were relaxed likewise, but on a k-mesh and with its symmetry kept. That hardly changed the gap. DD-RSH-CAM's share of exact exchange falls from 100% at short range to 8% at long range, which is the inverse of the crystal's electronic permittivity, and is half way between at 0.4 Å.", "At each structure's end our DFT code searched for a lower electronic state, with the net spin free. The atoms were held in that search, so it can miss a state that is lower only once they have moved. For the states that count it found none more than 0.03 eV lower.", "With r²SCAN+rVV10, VASP also relaxed the states that are stable or nearly so in a larger supercell, of 144 atoms whose images lie 15.6 Å apart, and corrected them likewise. That changed their energies by −0.06 eV at +2, −0.09 eV at +1, −0.12 eV at 0 and −0.14 eV at −1. In that cell they and the perfect crystal were last relaxed with four k-points in place of one, which by itself changed their energies by up to 0.07 eV, except that a state with a trapped or a widely spread carrier kept one, and takes that change from a state without it. DD-RSH-CAM wasn't run in that cell, and its energies at those charges are given the same changes. Any other charge takes the change of the nearest one that was repeated without a trapped carrier. Where its own hole is spread and not trapped, that state takes the change of the one without it.", "As the Fermi level rises through the gap, the defect's charge goes from +1 to 0, then −1. (+1/0) lies 0.29 eV above the valence-band top and 1.12 eV below the conduction-band bottom. (0/−1) lies 0.65 eV above the valence-band top and 0.77 eV below the conduction-band bottom.", "Counting from the valence-band top, the study from r²SCAN+rVV10's energies, in HSE06's gap of 1.5 eV, has (+1/0) at 0.21 eV; (0/−1) at 0.53 eV. That puts (+1/0) 1.24 eV and (0/−1) 0.93 eV below HSE06's conduction-band bottom.", "At a charge of +1, with two unpaired electrons and 74% of the atoms' spin on one Re, it has 1 S at 2.37 Å, 3 Se at 2.53 to 2.58 Å and 2 Ge at 2.71 to 2.77 Å, where Ge had 1 S at 2.44 Å and 2 Se at 2.57 Å, and lies 0.9 Å off the site, and one Se atom has moved 0.9 Å towards the defect's site. At a charge of 0, with one unpaired electron and 76% of the atoms' spin on one Re, it has 1 S at 2.39 Å, 3 Se at 2.50 to 2.61 Å and 2 Ge at 2.54 to 2.68 Å, where Ge had 1 S at 2.44 Å and 2 Se at 2.57 Å, and lies 0.9 Å off the site, and one Se atom has moved 0.9 Å towards the defect's site. At a charge of −1, it has 1 S at 2.45 Å, 3 Se at 2.48 to 2.59 Å and 2 Ge at 2.50 Å, where Ge had 1 S at 2.44 Å and 2 Se at 2.57 Å, and lies 0.9 Å off the site, and one Se atom has moved 1.0 Å towards the defect's site.", "The defect's own relaxation in DD-RSH-CAM gained 0.02 eV at +2, 0.03 eV at +1, 0.03 eV at 0 and 0.04 eV at −1.", "At a charge of 0 the defect can capture an electron from the conduction-band bottom, which frees 0.77 eV. The atoms then move, by 2.6 amu^½ Å in mass-weighted distance, and give 0.21 eV to phonons, so the emission peaks at 0.56 eV. Of that relaxation, 0.05 eV is the correction for the cell's size, mostly for the ions' polarisation beyond it. The motion and its forces are only those within the cell. By the forces that set off that motion, the phonons' mean energy is 22 meV, and so the Huang–Rhys factor is 9.3. That makes the band 0.16 eV wide at half its height in the cold, and 0.25 eV at 300 K. The two states' parabolas cross 0.38 eV up, which is the classical barrier to capture without light. Any error in DD-RSH-CAM's gap passes into these energies. Stiff modes rule the phonons' mean energy, so the Huang–Rhys factor is a lower bound. This isn't the light of a transition within Re's own d or f shells, which wasn't calculated. This hybrid's light, as it's calculated here, wasn't checked against measurement.", "Where Re has a partly filled d or f shell, its levels are less sure, since its starting structures and spins come from semilocal functionals, and a hybrid too can misplace such a shell."]}, "run_times": ["HSE06 single point, with a search for lower states, in our DFT code, 2 runs (64 atoms): 274 to 949 s each on 8 vCPUs (Intel Xeon).", "HSE06 relaxation, with a search for lower states, in our DFT code, 6 runs (64 atoms): 195 to 1,003 s each on 8 vCPUs (AMD EPYC).", "HSE06 band edges of the host in our DFT code, 2 runs (16 atoms): 47 to 88 s each on 16 vCPUs (Intel Xeon).", "HSE06 relaxation of the host's own cell in our DFT code (16 atoms): 236 s on 8 vCPUs (Intel Xeon).", "DD-RSH-CAM single point, with a search for lower states, in our DFT code, 2 runs (64 atoms): 393 to 412 s each on 8 vCPUs (AMD EPYC, Intel Xeon).", "DD-RSH-CAM relaxation, with a search for lower states, in our DFT code, 6 runs (64 atoms): 579 to 2,290 s each on 8 vCPUs (AMD EPYC, Intel Xeon).", "DD-RSH-CAM band edges of the host in our DFT code, 2 runs (16 atoms): 44 to 118 s each on 16 vCPUs (Intel Xeon).", "DD-RSH-CAM relaxation of the host's own cell in our DFT code (16 atoms): 495 s on 8 vCPUs (Intel Xeon).", "HSE06 single point of a reference in our DFT code, 2 runs (2 atoms): 20 s each on 8 vCPUs (AMD EPYC).", "r²SCAN+rVV10 single point, with a search for lower states, in our DFT code, 4 runs (64 atoms): 117 to 522 s each on 8 vCPUs (AMD EPYC, Intel Xeon).", "r²SCAN+rVV10 single point of a reference in our DFT code, 2 runs (2 atoms): 3 to 6 s each on 8 vCPUs (AMD EPYC).", "G₀W₀ of the host in our DFT code (16 atoms): 109 s on 16 vCPUs (Intel Xeon).", "G₀W₀ of a doped supercell in our DFT code (64 atoms): 94 s on 16 vCPUs (AMD EPYC)."]}